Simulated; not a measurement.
{"formula": "Rb2Ag2HfSe4", "space_group": "C222", "property": "refractive index and optical absorption", "method": {"name": "r²SCAN+rVV10 by independent particles, moved to HSE06's gap, without excitons, local fields, phonons or spin–orbit coupling", "program": "dft", "known_error": "In our tests on 54 crystals with direct gaps over 1.2 eV, it missed the refractive index measured below the gap by 3% on average, while Abbe numbers were about a quarter too high, and absorption near the edge was often only half the measured."}, "notes": ["The onsets share the error of HSE06's gap. In our tests on nine compounds of Cu with an early transition metal, HSE06 was usually too wide, by 0.3 eV on average, and in two such oxides of Ag it was within 0.25.", "The remaining notes are on the crystal's structure and ground state.", "r²SCAN+rVV10 puts Cu's and Ag's filled d levels too high, so such a compound's gap is typically 0.6 to 1.1 eV too narrow, and can close."], "structure": {"cell": {"a": 6.193, "b": 13.818, "c": 6.169}, "sites": [["Rb", "4k", 0.25, 0.25, 0.266], ["Ag", "2a", 0, 0, 0], ["Ag", "2c", 0.5, 0, 0.5], ["Hf", "2b", 0, 0.5, 0], ["Se", "8l", 0.2316, 0.39, 0.7692]], "relaxed_in": "r²SCAN+rVV10", "starting_structure": "a calculated one, made by putting other elements into a structure from the Materials Project or the Crystallography Open Database and relaxing it with the learned potential PET-OMat"}, "values": {"refractive_index_at_long_wavelengths": 2.27, "electronic_permittivity": 5.14, "refractive_index_at_589_nm": 2.41, "refractive_index_at_589_nm_by_polarisation": {"along a": 2.42, "along b": 2.4, "along c": 2.41}, "birefringence_at_long_wavelengths": 0.021, "birefringence_at_589_nm": 0.016, "abbe_number": 11, "onset_of_direct_absorption_at_1_per_μm_eV": 3.04, "onset_above_band_gap_eV": 0.48, "onset_of_direct_absorption_at_10_per_μm_eV": 3.61, "direct_absorption_at_589_nm_per_μm": 0, "efficiency_of_an_ideal_solar_cell_0.5_μm_thick_by_direct_absorption_percent": 3.3}, "ground_state": {"method": "r²SCAN+rVV10", "program": "dft", "energy_above_hull_meV_per_atom": 0, "magnetic_order": "none"}, "notes_on_the_results": {"notes": ["Every transition is moved up by 0.58 eV, which makes the least direct gap 3.01 eV, as in HSE06. The band gap in HSE06 is 2.56 eV, and without phonons nothing is absorbed between the two.", "The transition across r²SCAN+rVV10's least direct gap, at Γ, is allowed: its Kane energy 2|p|²/m is 1.64 eV, as a mean over polarisations (0.00 along a, 4.9 along b and 0.00 along c).", "Some polarisation reaches 1 per μm at 3.01 eV, and at 3.30 eV all of them do, a spread of 0.30 eV. By axis, it is first reached at 3.17 eV along a, 3.01 eV along b and 3.30 eV along c.", "Up to 10 eV, the mean ε₂, smoothed by 0.1 eV, has peaks of 8.1 at 4.3 eV and 5.7 at 7.5 eV.", "Sunlight (AM1.5G) offers 5.5 mA/cm² above the band gap of 2.56 eV, of which a film 500 nm thick on a mirror, with no reflection at its front, absorbs 1.6 by direct transitions. With only the radiative loss of a perfect absorber with that gap, a film's efficiency would be 3.3%. With so indirect a gap a real film also absorbs with a phonon's help, as silicon does, and could be far more efficient."]}, "run_times": {"this_property": ["HSE06 single point with band energies (9 atoms, 36 k-points, bands at 4 k-points): 29 s on 16 vCPUs (Intel Xeon).", "r²SCAN+rVV10 single point with independent-particle optics (9 atoms, 64 k-points, 32-point k-mesh for the optics, 125 bands, k·p interpolation between the k-points): 1.9 min on 4 vCPUs (Intel Xeon).", "r²SCAN+rVV10 single point with independent-particle optics (9 atoms, 64 k-points, 1 k-point for the optics, 23 empty bands): 80 s on 4 vCPUs (Intel Xeon).", "Together these used 21 vCPU-minutes."]}}